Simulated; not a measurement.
{"formula": "NpB12", "space_group": "Fm-3m", "property": "relaxed structure and formation energy", "method": {"name": "r²SCAN", "program": "dft", "known_error": "On compounds of Pa to Cm in our tests, with or without rVV10, it missed over 50 measured formation enthalpies by 0.07 to 0.08 eV per atom and 147 volumes by 2.2% on average."}, "notes": ["A learned potential took the relaxation's first steps, and DFT finished it. No distortion of lower symmetry was looked for, except any that an order of spins or orbitals brings, so the crystal may be unstable against one.", "The values with spin–orbit coupling rest on a further run, with no atom moved and the spins started along c. All the others leave it out. With Pa to Cm we haven't tested the coupling's effect on the formation energy, which can differ much between functionals.", "The hull is built from a list of measured and predicted phases of these elements, in the same method. Most of those were relaxed by a learned potential and then loosely by DFT, which in a few left the potential's cell as it was.", "In our tests the cohesive energies of Th to Cm missed by up to 1 eV per atom.", "The states at the Fermi level are averaged over about 0.1 eV.", "Our list of phases has no other structure of this formula, so none was compared.", "A partly filled 5f shell has several states in r²SCAN, and a calculation can end in one that is up to 0.1 eV per atom above the lowest, with another gap and another ranking of the magnetic orders. In our tests, r²SCAN's volumes for metals with moments on uranium, plutonium or americium ran from 6% too small to 15% too large.", "The moments on neptunium are the spins alone, without the orbital moment, which opposes the spin and is usually as large or larger. The real moments on neptunium, and their order, may be quite different, and in many such metals they vanish.", "Neptunium has no stable isotope, so this crystal is radioactive.", "DFT can miss strong correlation in the 5f bands of neptunium, so the real states at the Fermi level may be quite different.", "r²SCAN can give a metal moments that are too large, or that the real one lacks, and can choose the wrong order."], "values": {"formation_energy_eV_per_atom": -0.264, "energy_above_hull_meV_per_atom": 0, "cohesive_energy_eV_per_atom": 6.31, "band_gap_eV": 0.0, "states_at_fermi_level_per_eV_per_atom": 0.28, "unenhanced_sommerfeld_coefficient_mJ_per_K2_per_mol_of_atoms": 0.67, "density_g_per_cm3": 5.81, "volume_Å3_per_atom": 8.06, "magnetic_order": "ferromagnetic", "kind_of_order_is_decided_in_this_method": true, "net_moment_μB_per_formula_unit": 3.65, "formation_energy_with_spin_orbit_eV_per_atom": -0.263, "band_gap_with_spin_orbit_eV": 0.0, "states_at_fermi_level_with_spin_orbit_per_eV_per_atom": 0.24, "dimensions_of_bonding": 3, "is_polar": false, "nearest_neighbours_Å": {"B–B": 1.71, "Np–B": 2.78}, "neighbours": {"Np": "24 B at 2.78 Å", "B": "5 B (1 at 1.71 and 4 at 1.79 Å) and 2 Np at 2.78 Å"}, "lowest_mixture_of_other_formulas": [{"formula": "NpB6", "space_group": "Pm-3m", "share_of_atoms": 0.538, "formation_energy_eV_per_atom": -0.469, "structure_is_from": "the Materials Project"}, {"formula": "B", "share_of_atoms": 0.462}], "energy_above_that_mixture_meV_per_atom": -11}, "structure": {"cell": {"a": 7.484}, "sites": [["Np", "4a", 0, 0, 0], ["B", "48i", 0.5, 0.1691, 0.1691]], "relaxed_in": "r²SCAN", "before_relaxation": {"source": "a calculated one from the Materials Project", "space_group": "Fm-3m", "cell": {"a": 7.487}, "sites": [["Np", "4a", 0, 0, 0], ["B", "48i", 0.5, 0.1691, 0.1691]]}}, "notes_on_the_results": {"notes": ["The formation energy is relative to α-Np and α-rhombohedral B.", "The relaxed crystal is itself among the listed phases, one from the Materials Project, and the Materials Project or the COD lists a sample in its space group."]}, "run_times": {"relaxation_and_ground_state": ["r²SCAN single point, 4 runs (13 atoms, spin-polarised): from 8 s (5×5×5 k-mesh) to 24 s (1,024 k-points) on 4 vCPUs (AMD EPYC), summing to 60 s.", "r²SCAN single point, 8 runs (spin-polarised): from 14 s (26 atoms, 216 k-points, light settings) to 59 s (26 atoms, 500 k-points) on 16 vCPUs (AMD EPYC), summing to 3.6 min.", "r²SCAN relaxation, 4 runs (spin-polarised): from 17 s (13 atoms, 7×7×7 k-mesh, 5 steps) to 2.5 min (52 atoms, 98 k-points, 6 steps) on 16 vCPUs (AMD EPYC), summing to 4.8 min.", "r²SCAN single point with band energies (13 atoms, 1,024 k-points, bands at 209 k-points, spin-polarised): 27 s on 16 vCPUs (AMD EPYC).", "r²SCAN single point with density of states (13 atoms, 6×6×6 k-mesh, 12×12×12 k-mesh for the density of states, spin-polarised): 14 s on 16 vCPUs (AMD EPYC).", "r²SCAN+SOC single point with density of states (13 atoms, 6×6×6 k-mesh, 12×12×12 k-mesh for the density of states): 3.7 min on 16 vCPUs (Intel Xeon).", "Together these used 3.5 vCPU-hours."]}}